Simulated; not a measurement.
{"formula": "HgIn4P4S", "space_group": "R3m", "property": "point defect", "of": {"defect": "C on P's site", "site": ["P", "3a", 0, 0, 0.2474]}, "method": {"name": "DD-RSH-CAM supercell at one k-point, with the atoms held where r²SCAN+rVV10 left them after a search in PBEsol, and corrected for its size", "program": "VASP 6.6.1, with our DFT code for the band gap and the permittivities, and pydefect 0.10.1 for the correction", "known_error": "Four deep acceptors' levels were 0.4 to 1.2 eV deeper than measured."}, "notes": ["Charges from +1 to −1 were calculated, in a supercell of 70 atoms whose images lie 11.0 Å apart. There, at one mean-value k-point, away from Γ, VASP relaxed twelve defect structures with PBEsol, and then, with r²SCAN+rVV10, the best at each charge that the defect held. A relaxation stops, often at its first step in the second functional, once it is predicted to gain under 4 meV more in the first or 8 meV in the second, and that gain is counted. One that runs out of steps may have up to 50 meV left. The size correction (after Kumagai and Oba) uses a static permittivity of 13.1 to 15.1 by axis. Of three sites it is on the one that is lowest at a charge of −1, by 0.23 and 0.41 eV in PBEsol. Its other charges were started only there, and on another site its levels may differ. Of the four sites that P has, only three were calculated.", "Only the nearest neighbours are listed, so longer bonds may be left out.", "The remaining notes are on the crystal's structure and ground state.", "Without spin–orbit coupling, a narrow gap in r²SCAN+rVV10 of a compound of Sb, Te, Hg or Tl can be too wide as well as too narrow."], "caution": "Some of these results are doubtful; see the notes after them.", "values": {"host_band_gap_eV": 1.24, "stable_charges": [1, -1], "further_charges_may_be_stable": true, "transition_levels": [{"charges": "+1/-1", "above_valence_band_eV": 0.05, "below_conduction_band_eV": 1.18}]}, "structure": {"cell": {"a": 4.158, "c": 51.099}, "sites": [["Hg", "3a", 0, 0, 0], ["In", "3a", 0, 0, 0.1974], ["In", "3a", 0, 0, 0.3976], ["In", "3a", 0, 0, 0.5969], ["In", "3a", 0, 0, 0.7975], ["P", "3a", 0, 0, 0.0481], ["P", "3a", 0, 0, 0.2474], ["P", "3a", 0, 0, 0.4477], ["P", "3a", 0, 0, 0.8475], ["S", "3a", 0, 0, 0.6455]], "relaxed_in": "r²SCAN+rVV10", "starting_structure": "a calculated one, made by putting other elements into a structure from the Materials Project or the Crystallography Open Database and relaxing it with the learned potential PET-OMat"}, "ground_state": {"method": "r²SCAN+rVV10", "program": "our DFT code", "energy_above_hull_meV_per_atom": 26, "magnetic_order": "none"}, "notes_on_the_results": {"notes": ["VASP then ran DD-RSH-CAM on three of the defect's structures and on the perfect cell, with the atoms held. Those are the states that were stable in r²SCAN or might become so, and the hybrid hasn't tested any other charge. The valence-band top is the perfect cell's highest level, moved by r²SCAN's step from its k-point to the true top, and the gap of 1.2 eV is DD-RSH-CAM's by our DFT code. These values leave out spin–orbit coupling, which narrows the ground state's gap by 0.04 eV. DD-RSH-CAM's share of exact exchange falls from 100% at short range to 11% at long range, which is the inverse of the crystal's electronic permittivity, and is half way between at 0.4 Å.", "As the Fermi level rises through the gap, the defect's charge goes from +1 to −1. (+1/−1) lies 0.05 eV above the valence-band top and 1.18 eV below the conduction-band bottom. It takes more than one electron at once, but there the charge 0 lies 0.02 eV higher by a hydrogen-like estimate, so near that a negative U isn't shown.", "Counting from the valence-band top, the study from r²SCAN+rVV10's energies, in HSE06's gap of 1.2 eV, has (0/−1) shallow, about 0.035 eV from the valence-band top by a hydrogen-like model.", "At a charge of −1, it has 4 In at 2.21 Å, where P had 4 In at 2.54 Å. At a charge of +1, it has 4 In at 2.17 to 2.20 Å, where P had 4 In at 2.54 Å, and 2 S atoms have moved 1.0 to 1.1 Å towards the defect's site, and two S have formed a bond of 2.10 Å.", "In DD-RSH-CAM some of the charge is in a band at a charge of 0, so that state is left out.", "These further numbers aren't settled. A state at a charge of 0 isn't counted, since some of the charge is in a band. If it is counted, then by DD-RSH-CAM's own states, at +1, 0 and −1, (+1/0) lies 0.01 eV above the valence-band top, and (0/−1) lies 0.10 eV above the valence-band top. The energy of so spread a hole depends on the cell. At its one k-point, the perfect crystal's highest filled level lies 0.19 eV below the valence-band top, and the hole gains up to 0.16 eV by exchange with itself.", "A charge of 0 came out stable in r²SCAN, and here its energy is only an estimate, so the level that skips it may be false.", "The level (+1/−1) lies so near the valence-band top that the charge +1 may not be stable."]}, "run_times": {"this_property": ["Our DFT code, r²SCAN DFPT permittivity and Born charges with their ground state (10 atoms, 196 k-points, further k-points of its own for the field's response): 1.8 min on 16 vCPUs (AMD EPYC).", "Our DFT code, RPA@r²SCAN dielectric matrix at one q-point with its ground state (10 atoms, 4 k-points, 1,064 empty bands, 150 eV screening cutoff): 19 s on 16 vCPUs (AMD EPYC).", "Our DFT code, DD-RSH-CAM single point (10 atoms, 100 k-points): 35 min on 16 vCPUs (AMD EPYC).", "Our DFT code, DD-RSH-CAM's screened stand-in single point with band energies (10 atoms, 100 k-points, bands at 1 k-point): 37 min on 16 vCPUs (AMD EPYC).", "Our DFT code, r²SCAN single point, 2 runs (10 atoms): 12 s (49 k-points) and 19 s (196 k-points) on 4 vCPUs (AMD EPYC).", "Our DFT code, r²SCAN single point with band energies, 2 runs (10 atoms, 121 k-points): 11 s (bands at 3 k-points) and 28 s (bands at 72 k-points) on 4 vCPUs (AMD EPYC).", "Our DFT code, HSE06 single point with band energies (10 atoms, 100 k-points, bands at 1 k-point): 29 min on 16 vCPUs (AMD EPYC).", "Our DFT code, r²SCAN single point with band energies (10 atoms, 100 k-points, bands at 4 k-points): 9 s on 4 vCPUs (AMD EPYC).", "Our DFT code, r²SCAN DFPT Γ-point phonons, permittivity and Born charges with their ground state (10 atoms, 121 k-points, 800-point k-mesh for the density and further k-points of its own for the field's response): 1.8 min on 16 vCPUs (AMD EPYC).", "pydefect, finite-size charge corrections, 13 runs: 2 to 4 s each on 4 vCPUs, summing to 37 s.", "Its runs, timed or not, include those on the perfect crystal, and the semilocal search for the defect's structures."]}}